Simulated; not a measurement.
{"step": "(Cp)* → cyclo[CCHCHCHCH]* + H*", "abbreviations": {"Cp": "cyclopentadienyl, C5H5"}, "face": "Ir(211)", "about": "Part of a network of reactions for the thermal atomic layer deposition of Ir on itself. The slab was cut from the crystal at rev-vdW-DF2's lattice (a = 3.859 Å), and is 8.5 Å thick, with its lowest 50% of atoms held. It has (111) terraces three atoms wide, between (100) steps. In rev-vdW-DF2's tests of this slab with Cl, CO and an adatom, a finer k-mesh than the energies' moved an energy of adsorption by up to 0.008 eV (0.4%), a wider cell (where the site was the same) by 0.009 eV (0.5%), and more held layers by 0.02 eV (1.2%), where the percentages are of those energies' mean size.", "method": "Plane-wave PAW DFT in our DFT code. rev-vdW-DF2 made the structures and vibrations, from starts that learned potentials proposed, and r²SCAN+rVV10, optB88-vdW and RPBE are single points on those structures. optB88-vdW is close kin to rev-vdW-DF2, so their agreement shows little, and RPBE has no dispersion, so it binds large fragments too weakly. A star marks what is adsorbed. Each fragment is alone in its cell on a clean face, where a film that grows is crowded and rough. Energies are electronic, with no zero-point energy unless they say so. The slab is Ir72, with its lowest 36 atoms held, in a cell of 1.09 nm² by 25 Å, with a dipole correction. Its k-mesh is 2×2 shifted for structures and 3×3 shifted for energies, which are extrapolated from a Gaussian smearing of 0.2 eV. Each energy had a search for lower electronic states. rev-vdW-DF2's also tested for a magnet, and the other methods have spin only where it found one. Wavenumbers are with the slab held still, so by the reduced mass the stretch of a bond to one of its atoms is too low, by up to about half where that atom is much the lighter. Reactants and products are each at their lowest found, and apart, from runs that aren't among those timed here. Atoms count as bonded within 1.22 times the sum of their covalent radii plus 0.1 Å, and hollows of different stacking aren't told apart.", "search": "The learned potential PET-MAD began 18 scans and 40 guesses with the bonds half made, and refined the lowest, which it also tried at 24 other places. Another learned potential climbed from 32 copies of the lowest tops. DFT tried 4 of the lowest paths, and a lower one may exist. Moves between sites and conformers are taken to be faster than the step. One calculator jumped between all these structures, which is the likely cause of any warning on its trajectory's energy.", "known_errors": ["Against 15 barriers of small molecules on Ru, Rh, Ir and NiAl, derived from measurements (three are those of functionals that match molecular beams, one of them RPBE), the mean absolute error was 0.41 eV (46% of the mean size) in rev-vdW-DF2, 0.50 (55%) in r²SCAN+rVV10, 0.35 (39%) in optB88-vdW and 0.16 (18%) in RPBE. On average rev-vdW-DF2 put the 7 from the gas 0.56 eV (77%) too low, the 5 splittings on the surface 0.29 eV (31%) too low and the 3 recombinations 0.28 eV (22%) too high. In rev-vdW-DF2, 29 differences between them of over 0.2 eV (0.87 on average) were 58% off, and 86% had the right sign. So rev-vdW-DF2 missed our pass mark (0.2 eV and 25%, with differences under 50% off and 85% right in sign). RPBE met it. Trends between faces are barely tested. No measured case had a halogen, a precursor or a large ligand, or was on Mo or a silicide.", "A random 162 steps were searched again on PET-MAD alone, about three times as hard and from another seed. In rev-vdW-DF2 its top was over 0.1 eV lower (about 14% of a typical barrier) in 24, and that much higher in 11. Only 10 of the lower ones were converged saddles that lead to the products, and those were at most 0.5 eV lower.", "As a test of the program alone, VASP made r²SCAN+rVV10 single points on the same structures for 1099 steps of smaller fragments without spin. Its barriers differed from our DFT code's by a mean 0.004 eV (0.6% of their mean size), and by at most 0.03."], "outcome": "The top is a saddle that was converged on DFT's forces, with a negative curvature along its mode. DFT relaxations from its two sides gave the structures before and after it. Those could stop at 0.05 eV/Å, so either may be a shelf and no true minimum.", "top_above_the_reactants_eV": {"rev-vdW-DF2": 1.16, "r²SCAN+rVV10": 1.06, "optB88-vdW": 1.3, "RPBE": 1.56, "range": "0.50 eV, 39% of their mean size (0.24 eV without RPBE)"}, "reaction_energy_eV": {"rev-vdW-DF2": 0.11, "r²SCAN+rVV10": -0.1, "optB88-vdW": 0.25, "RPBE": 0.51, "range": "0.61 eV, 252% of their mean size (0.35 eV without RPBE)", "signs": "differ"}, "rates": {"about": "By transition-state theory, at kT/h over the highest in free energy of the top and the two sides, with no tunnelling, diffusion or count of equivalent paths. Where two fragments meet, a constant is per site, and is to be multiplied by both coverages. The adsorbate's atoms vibrate harmonically on a rigid slab, with imaginary modes and those under 50 cm⁻¹ raised to that, which understates the entropy of what is loosely bound.", "°C": [200, 300, 400], "forward": {"rev-vdW-DF2_zero_point_change_to_the_top_eV": -0.18, "rev-vdW-DF2_prefactor_over_the_top_at_300_°C_per_s": "1.5e+13", "log10_rate_constant_per_s": {"rev-vdW-DF2": [2.7, 4.6, 6.0], "r²SCAN+rVV10": [3.8, 5.5, 6.7], "optB88-vdW": [1.2, 3.4, 4.9], "RPBE": [-1.6, 1.1, 3.0], "range": [5.4, 4.4, 3.7], "range_without_RPBE": [2.6, 2.1, 1.8]}}, "backward": {"rev-vdW-DF2_zero_point_change_to_the_top_eV": -0.02, "rev-vdW-DF2_prefactor_over_the_top_at_300_°C_per_s": "1.3e+13", "log10_rate_constant_per_s": {"rev-vdW-DF2": [2.1, 4.1, 5.5], "r²SCAN+rVV10": [1.0, 3.1, 4.7], "optB88-vdW": [2.1, 4.1, 5.5], "RPBE": [2.1, 4.1, 5.5], "range": [1.1, 1.0, 0.8], "range_without_RPBE": [1.1, 1.0, 0.8]}}}, "in_rev-vdW-DF2": {"apart": {"(Cp)*": "C to 1 Ir (×5)", "cyclo[CCHCHCHCH]*": "C to 1 Ir (×5)", "H*": "H to 2 Ir"}, "along_the_path": {"before": {"eV_against_the_top_on_the_structures_mesh": -0.64, "parting_C9–H10_Å": 1.1, "bonded": "C to 1 Ir (×5)"}, "top": {"eV_against_the_top_on_the_structures_mesh": 0.0, "parting_C9–H10_Å": 1.48, "bonded": "C to 1 Ir (×5); H to 1 Ir"}, "after": {"eV_against_the_top_on_the_structures_mesh": -0.99, "parting_C9–H10_Å": 4.16, "bonded": "C to 1 Ir (×5); H to 2 Ir"}}, "at_the_top": {"bonds_to_the_slab_Å": {"C1–Ir(s)": [2.42], "C3–Ir(s)": [2.12], "C5–Ir(s)": [2.12], "C7–Ir(s)": [2.42], "C9–Ir(s)": [2.04], "H10–Ir(s)": [1.67]}, "own_bonds_Å": {"C1–C3": 1.47, "C3–C5": 1.49, "C5–C7": 1.47, "C1–C9": 1.45, "C7–C9": 1.45}, "bader_charge_e": -0.2, "bader_charges_e": {"C1": -0.1, "C3": -0.1, "C5": -0.1, "C7": -0.1, "C9": -0.16}, "work_function_eV": {"clean": 5.53, "with_it": 4.69}, "d_band_centre_of_the_bonded_atoms_when_clean_eV": -2.1, "largest_move_of_a_slab_atom_Å": 0.18, "wavenumbers_cm-1": "790i 129 161 201 265 282 432 515 560 603 749 772 772 801 848 873 912 959 1006 1019 1143 1220 1254 1274 1300 1863 3030 3040 3087 3088", "structure_Å": "C1 0.00 0.00 1.11; H2 1.04 -0.25 1.33; C3 -1.12 -0.69 1.75; H4 -0.95 -1.36 2.60; C5 -2.28 0.25 1.75; H6 -2.96 0.28 2.60; C7 -1.82 1.49 1.11; H8 -2.28 2.46 1.33; C9 -0.43 1.33 0.74; H10 0.47 2.44 1.11; Ir(s) 0.22 -0.08 -1.30; Ir(s) -1.34 -1.93 0.04; Ir(s) -3.45 -0.21 0.04; Ir(s) -1.94 1.68 -1.30; Ir(s) 0.57 2.55 -0.55"}}, "run_times": ["a search for a fragment's poses with the learned potential PET-MAD (82 atoms): 530 s on 16 vCPUs (AMD EPYC).", "a search for a step's saddles with the learned potential PET-MAD (82 atoms): 524 s on 16 vCPUs (AMD EPYC).", "rev-vdW-DF2 search for a saddle and its ends in our DFT code, with the learned potential PET-MAD choosing the steps, 2 runs (82 atoms): 2,058 to 5,310 s each on 16 vCPUs (Intel Xeon).", "rev-vdW-DF2 relaxation of a slab in our DFT code (72 atoms): 37 s on 16 vCPUs (AMD EPYC).", "rev-vdW-DF2 single point on a slab in our DFT code, with a search for lower electronic states, 3 runs (72 to 82 atoms): 23 to 1,168 s each on 16 vCPUs (AMD EPYC, Intel Xeon).", "r²SCAN+rVV10 single point on a slab in our DFT code, with a search for lower electronic states, 2 runs (72 to 82 atoms): 120 to 414 s each on 16 vCPUs (AMD EPYC, Intel Xeon).", "optB88-vdW single point on a slab in our DFT code, with a search for lower electronic states, 2 runs (72 to 82 atoms): 48 to 51 s each on 16 vCPUs (AMD EPYC).", "RPBE single point on a slab in our DFT code, with a search for lower electronic states, 2 runs (72 to 82 atoms): 37 to 43 s each on 16 vCPUs (AMD EPYC).", "searches for saddles and their ends with a learned potential, and not DFT (82 atoms): 17 s on one shared H100.", "rev-vdW-DF2 force constants of an adsorbate by finite differences in our DFT code, 2 runs (82 atoms): 750 to 759 s each on 16 vCPUs (Intel Xeon)."]}